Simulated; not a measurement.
{"formula": "PrNiZn", "space_group": "P-62m", "property": "relaxed structure and formation energy", "method": {"name": "r²SCAN", "program": "our DFT code", "known_error": "On compounds of trivalent lanthanides with 4f in the core in our tests, it missed measured volumes by 1.5% and five formation enthalpies by 0.1 eV per atom on average. Its competing phases and elements may have used one too. Put on one zero, their energies agreed within 0.13 meV per atom in nine of ten, but about one magnetic run in fifty ended in another state."}, "notes": ["A learned potential took the relaxation's first steps, and DFT finished it. No distortion of lower symmetry was looked for, except any that an order of spins or orbitals brings, so the crystal may be unstable against one.", "The hull is built from a list of measured and predicted phases of these elements, in the same method. Most of those were relaxed by a learned potential and then loosely by DFT, which in a few left the potential's cell as it was.", "The states at the Fermi level are averaged over about 0.1 eV.", "A label such as Ni1 counts that element's sites, in the structure's order.", "The formation energy is relative to double hcp Pr, ferromagnetic fcc Ni and hcp Zn.", "Our list of phases has no other structure of this formula, so none was compared.", "Pr is calculated as trivalent, with its 4f electrons held in the core, so their moment and levels are left out. Its PAW file is pslibrary's, regenerated with an added f projector that was set by agreement with VASP.", "Holding 4f in the core leaves false steps in formation energy from one lanthanide to the next. The energy above the hull mostly cancels these steps. A frozen 4f shell overstates the lanthanides' contraction. In our r²SCAN tests against measured cells, insulators' volumes were typically 2% too large with Pr or Nd and 1 to 2% too small with Dy to Tm, against 0.5% too large with Y, La or Lu."], "values": {"formation_energy_eV_per_atom": -0.332, "energy_above_hull_meV_per_atom": 10, "band_gap_eV": 0.0, "states_at_fermi_level_per_eV_per_atom": 0.66, "unenhanced_sommerfeld_coefficient_mJ_per_K2_per_mol_of_atoms": 1.57, "density_g_per_cm3": 7.62, "volume_Å3_per_atom": 19.25, "magnetic_order_without_4f_moments": "none", "dimensions_of_bonding": 3, "is_polar": false, "nearest_neighbours_Å": {"Ni–Zn": 2.53, "Pr–Ni": 2.9}, "neighbours": {"Pr": "5 Ni (4 at 2.90 and 1 at 2.99 Å), 6 Zn (2 at 3.21 and 4 at 3.24 Å) and 4 Pr at 3.75 Å", "Ni1": "6 Zn at 2.53 Å and 3 Pr at 2.99 Å", "Ni2": "3 Zn at 2.85 Å and 6 Pr at 2.90 Å", "Zn": "4 Ni (2 at 2.53 and 2 at 2.85 Å), 2 Zn at 2.84 Å and 6 Pr (2 at 3.21 and 4 at 3.24 Å)"}, "shortest_distances_of_other_pairs_Å": {"Ni–Ni": 3.87}, "lowest_mixture_of_other_formulas": [{"formula": "Pr3Ni4Zn2", "space_group": "C2/m", "share_of_atoms": 0.75, "formation_energy_eV_per_atom": -0.323, "structure_is_from": "OQMD"}, {"formula": "PrZn2", "space_group": "Imma", "share_of_atoms": 0.25, "formation_energy_eV_per_atom": -0.396, "structure_is_from": "the Materials Project"}], "energy_above_that_mixture_meV_per_atom": 10}, "structure": {"cell": {"a": 7.193, "c": 3.866}, "sites": [["Pr", "3f", 0.416, 0, 0], ["Ni", "1a", 0, 0, 0], ["Ni", "2d", "1/3", "2/3", 0.5], ["Zn", "3g", 0.7724, 0, 0.5]], "relaxed_in": "r²SCAN", "before_relaxation": {"source": "a calculated one from the Materials Project", "space_group": "P-62m", "cell": {"a": 7.18, "c": 3.866}, "sites": [["Pr", "3f", 0.4151, 0, 0], ["Ni", "1a", 0, 0, 0], ["Ni", "2d", "1/3", "2/3", 0.5], ["Zn", "3g", 0.7717, 0, 0.5]]}}, "notes_on_the_results": {"notes": ["The relaxed crystal is itself among the listed phases, one from the Materials Project, and the Materials Project or the COD lists a sample in its space group.", "No lower state came from starting with parallel or opposed spins."]}, "run_times": {"relaxation_and_ground_state": ["The learned potential PET-OMat, first guess at the structure, which DFT may not use (9 atoms): 8 s on 4 vCPUs (AMD EPYC).", "Our DFT code, r²SCAN single point, 10 runs: from 11 s (9 atoms, 250 k-points, light settings) to 45 s (18 atoms, 5×5×5 k-mesh, spin-polarised, light settings) on 4 vCPUs (AMD EPYC), summing to 3.5 min.", "Our DFT code, r²SCAN single point, 2 runs (18 atoms, spin-polarised, light settings): 34 s (180 k-points) and 35 s (162 k-points) on 16 vCPUs (AMD EPYC).", "Our DFT code, r²SCAN relaxation (9 atoms, 270 k-points, 5 steps): 43 s on 4 vCPUs (AMD EPYC).", "Our DFT code, r²SCAN single point with band energies (9 atoms, 360 k-points, bands at 128 k-points): 14 s on 16 vCPUs (AMD EPYC).", "Together these used 39 vCPU-minutes."]}}